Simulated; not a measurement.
{"formula": "CuC4N10H10Cl2", "space_group": "P-1", "property": "magnetic ground state among collinear orders", "method": {"name": "r²SCAN+rVV10", "program": "dft", "known_error": "On insulators without a U in our tests, it told rightly whether a magnet has a net moment or is an antiferromagnet in 124 of 135, missed measured ordered moments by 0.4 μB on average, and gave an order to 9 of 22 that really have none. Its competing phases and elements may have used any of our builds. Put on one zero, their energies agreed within 0.13 meV per atom in nine of ten, but about one magnetic run in fifty ended in another state."}, "notes": ["The moments are spins alone, and a site's is that within a sphere whose radius is about 0.4 of its atom's shortest bond.", "A label such as N2 counts that element's sites, in the structure's order.", "r²SCAN binds monovalent Cu in halides too weakly against divalent Cu and the metal, by 0.3 to 0.5 eV for each Cu atom in our tests against measurement. So it makes the real CuCl, CuBr and CuI unstable, and halides with less Cu too stable.", "Without a U, the gap in r²SCAN+rVV10 of a compound with moments on an open d shell can be several times too narrow."], "caution": "Some of these results are doubtful; see the notes after them.", "structure": {"cell": {"a": 5.086, "b": 6.175, "c": 8.884, "alpha": 101.04, "beta": 102.18, "gamma": 90.77}, "sites": [["Cu", "1a", 0, 0, 0], ["C", "2i", 0.3086, 0.7361, 0.5327], ["C", "2i", 0.4692, 0.7853, 0.1792], ["N", "2i", 0.156, 0.89, 0.3029], ["N", "2i", 0.2359, 0.8905, 0.1706], ["N", "2i", 0.3388, 0.7894, 0.385], ["N", "2i", 0.3856, 0.2409, 0.9348], ["N", "2i", 0.4605, 0.2796, 0.6838], ["H", "2i", 0.2273, 0.5661, 0.5108], ["H", "2i", 0.1705, 0.8486, 0.5802], ["H", "2i", 0.2502, 0.3602, 0.9242], ["H", "2i", 0.506, 0.7513, 0.6119], ["H", "2i", 0.4939, 0.7358, 0.9556], ["Cl", "2i", 0.0224, 0.6688, 0.8302]], "relaxed_in": "r²SCAN+rVV10", "starting_structure": "a measured one from the Crystallography Open Database"}, "values": {"magnetic_order": "ferromagnetic", "kind_of_order_is_decided_in_this_method": false, "net_moment_μB_per_formula_unit": 1.0, "magnetisation_T": 0.044, "site_moments_μB": {"Cu": 0.62, "N2": 0.05, "Cl": 0.1}, "list_of_orders": [{"order": "spins opposed in all of the Cu–Cu pairs at 5.09 Å, none at 6.17 Å and all at 8.88 Å", "energy_meV_per_magnetic_atom": -0.2}, {"order": "spins opposed in none of the Cu–Cu pairs at 5.09 Å, all at 6.17 Å and all at 8.88 Å", "energy_meV_per_magnetic_atom": -0.2}, {"order": "spins opposed in all of the Cu–Cu pairs at 5.09 Å, none at 6.17 Å and none at 8.88 Å", "energy_meV_per_magnetic_atom": -0.1}, {"order": "spins opposed in none of the Cu–Cu pairs at 5.09 Å, all at 6.17 Å and none at 8.88 Å", "energy_meV_per_magnetic_atom": -0.1}, {"order": "parallel spins", "energy_meV_per_magnetic_atom": 0}]}, "ground_state": {"method": "r²SCAN+rVV10", "program": "dft", "energy_above_hull_meV_per_atom": 254}, "notes_on_the_results": {"notes": ["By their coarse meshes of k-points, the list's energies can be several meV off.", "The lowest orders that were compared lie within 1 meV per magnetic atom of each other, so in this method the crystal would order only below about 10 K, if at all, unless other pairs of spins couple more strongly.", "Its volume ends 5% smaller than in the measured structure from which it began. The calculation leaves out thermal and zero-point expansion.", "The magnetic order is undecided, since the lowest states are too close to rank with confidence. One of them has opposed spins and no net moment, and the values are for another.", "No state is clearly lower than this one, of those found from nine collinear starts. The list's distances and energies, per Cu, are from rougher runs with fewer k-points, on the structure relaxed from parallel spins. With the full k-points, and relaxed only where that promised a gain, the best other state lies 0.2 meV per Cu lower. That is so slight that parallel spins are shown by convention. The gap depends on the order: in r²SCAN+rVV10 and on the same k-points, another state, with opposed spins and no net moment, has a gap that is 0.07 eV wider. The list leaves out further states, from −0.1 up."]}}